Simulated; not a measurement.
{"formula": "SiF4", "space_group": "I-43m", "property": "phonon spectrum", "method": {"name": "harmonic phonons by finite displacements in r²SCAN+rVV10", "program": "The DFT code for the forces and phonopy 4.13 for the interpolation, with our own scripts for the force constants and sums", "known_error": "In our tests of r²SCAN on insulators without moments, the highest optical frequency at Γ, without any longitudinal shift, was typically 1.3% from the measured one (91 crystals) and the entropy at 298 K 1.2% (62), with nine in ten within about 6 and 4%, but one soft polar mode was 30% too low."}, "notes": ["The force constants are from frozen waves at 14 distinct wavevectors, on a superlattice that is at least 20 Å across.", "The LO–TO splitting is from Born charges and ε∞ found by perturbation theory with r²SCAN.", "The optical frequencies at Γ are without the shift of the longitudinal modes.", "The sums over the modes are given whether or not the crystal survives to each temperature, and leave out anharmonicity and thermal expansion.", "The low modes, which move whole molecules or free atoms against one another, weren't tested against measurement.", "An instability between the calculated wavevectors could be missed, as could a weak one to a uniform strain.", "The Debye temperature is that of a Debye spectrum with the same mean frequency, and can lie far from the usual one, which rests on the sound waves.", "Wavevectors q are in the reciprocal axes of the conventional cell.", "The remaining notes are on the crystal's structure and ground state.", "In a crystal of molecules, the gap in r²SCAN+rVV10 was typically 35 to 45% narrower than by G₀W₀ in our tests."], "caution": "Some of these results are doubtful; see the notes after them.", "values": {"has_imaginary_modes": null, "highest_frequency_cm-1": 1052, "optical_frequencies_at_gamma_cm-1": [130, 130, 130, 250, 250, 366, 366, 366, 783, 978, 978, 978], "highest_longitudinal_frequency_at_gamma_cm-1": 1052, "frequencies_at_zone_boundary_cm-1": {"H": [19, 19, 19, 113, 113, 113, 286, 286, 364, 364, 364, 791, 1021, 1021, 1021], "N": [44, 65, 79, 92, 99, 114, 266, 268, 367, 369, 380, 787, 981, 998, 1042]}, "dispersion_cm-1": {"(ζ, 0, 0)": {"ζ = 0": [0, 0, 0, 130, 130, 130, 250, 250, 366, 366, 404, 783, 978, 978, 1052], "ζ = 1/4": [34, 34, 39, 117, 122, 122, 255, 257, 366, 366, 400, 784, 983, 983, 1048], "ζ = 1/2": [58, 58, 76, 86, 105, 105, 267, 271, 365, 365, 387, 787, 997, 997, 1038], "ζ = 3/4": [45, 45, 48, 103, 107, 107, 280, 282, 364, 364, 372, 790, 1014, 1014, 1027], "ζ = 1": [19, 19, 19, 113, 113, 113, 286, 286, 364, 364, 364, 791, 1021, 1021, 1021]}, "(ζ, ζ, 0)": {"ζ = 0": [0, 0, 0, 130, 130, 130, 250, 250, 366, 366, 404, 783, 978, 978, 1052], "ζ = 1/8": [10, 26, 35, 122, 126, 127, 253, 254, 366, 366, 401, 784, 979, 981, 1050], "ζ = 1/4": [22, 49, 66, 105, 115, 121, 259, 260, 366, 368, 393, 785, 980, 987, 1048], "ζ = 3/8*": [38, 63, 82, 92, 100, 116, 264, 266, 366, 368, 384, 787, 980, 994, 1044], "ζ = 1/2": [44, 65, 79, 92, 99, 114, 266, 268, 367, 369, 380, 787, 981, 998, 1042]}, "(ζ, ζ, ζ)": {"ζ = 0": [0, 0, 0, 130, 130, 130, 250, 250, 366, 366, 404, 783, 978, 978, 1052], "ζ = 1/4": [41, 41, 81, 102, 102, 120, 261, 261, 368, 368, 388, 786, 985, 985, 1044], "ζ = 1/2": [75, 75, 75, 92, 92, 92, 266, 266, 374, 374, 374, 788, 1006, 1006, 1006], "ζ = 3/4": [52, 74, 74, 76, 104, 104, 274, 274, 368, 371, 371, 789, 994, 1022, 1022], "ζ = 1": [19, 19, 19, 113, 113, 113, 286, 286, 364, 364, 364, 791, 1021, 1021, 1021]}}, "density_of_states": {"bin_width_cm-1": 100, "percent_of_modes": [27, 13, 13, 20, 0, 0, 0, 7, 0, 9, 11]}, "mean_frequency_cm-1": 397, "mean_frequency_by_element_cm-1": {"Si": 610, "F": 343}, "debye_temperature_of_the_mean_frequency_K": 761, "widest_gap_cm-1": 379, "branch_groups": [{"branches": 6, "range_cm-1": [0, 130], "kinetic_energy_percent": {"F": 86, "Si": 14}}, {"branches": 2, "range_cm-1": [250, 286], "kinetic_energy_percent": {"F": 100}}, {"branches": 3, "range_cm-1": [364, 404], "kinetic_energy_percent": {"F": 78, "Si": 22}}, {"branches": 1, "range_cm-1": [783, 791], "kinetic_energy_percent": {"F": 100}}, {"branches": 3, "range_cm-1": [978, 1052], "kinetic_energy_percent": {"Si": 50, "F": 50}}], "zero_point_energy_meV_per_atom": 73.8, "vibrational_free_energy_meV_per_atom": {"50 K": 73, "100 K": 69, "200 K": 54, "298 K": 31, "600 K": -74, "1000 K": -267}, "vibrational_entropy_J_per_K_mol_atoms": {"50 K": 4.3, "100 K": 10.2, "200 K": 19.2, "298 K": 25.9, "600 K": 40.1, "1000 K": 51.9}, "isochoric_heat_capacity_J_per_K_mol_atoms": {"50 K": 6.6, "100 K": 10.6, "200 K": 15.3, "298 K": 18.1, "600 K": 22.2, "1000 K": 23.8}, "isochoric_specific_heat_at_298_K_J_per_g_K": 0.868, "mean_on_site_force_constant_N_per_m": {"Si": 899, "F": 247}, "rms_displacement_along_one_axis_at_298_K_Å": null, "rms_displacement_along_one_axis_at_0_K_Å": null}, "structure": {"cell": {"a": 5.242}, "sites": [["Si", "2a", 0, 0, 0], ["F", "8c", 0.172, 0.172, 0.172]], "relaxed_in": "r²SCAN+rVV10", "starting_structure": "a measured one from the Crystallography Open Database"}, "ground_state": {"method": "r²SCAN+rVV10", "program": "dft", "energy_above_hull_meV_per_atom": 0, "magnetic_order": "none"}, "notes_on_the_results": {"notes": ["No mode is imaginary at the wavevectors that were calculated. Between them the interpolation dips to 9i cm⁻¹ in a few modes, which is probably its own error. Calculated directly at q = (1/8, 1/8, 0), where it gave 9i, the lowest mode is 10 cm⁻¹.", "The zone's boundary is listed only where a wave doubles the cell. The softest mode there has 100% of its kinetic energy on F. F moves furthest.", "The displacements are unsettled and may be far off, and the sums at 50 to 200 K are less sure than the rest, since they rest on the longest waves, which the interpolation makes too soft.", "A mode at Γ or on the zone's boundary is too soft, beside the calculation's noise, to be sure of its frequency or that it's real.", "The dispersion's lines are in the reciprocal axes of the conventional cell, and run from Γ up to the wave that doubles the primitive cell. A point with * is interpolated, which is least sure for the lowest branches, and can make a real mode imaginary. At ζ = 0 the longitudinal modes have their shift for that direction. Here the interpolation may well make the lowest modes too soft.", "The remaining notes are on the crystal's structure and ground state.", "Its volume ends 9% smaller than in the measured structure from which it began. The calculation leaves out thermal and zero-point expansion.", "Learned potentials relaxed some other structures of this formula and put them higher, and DFT didn't calculate them, so one may still be lower."]}, "run_times": {"this_property": ["r²SCAN+rVV10 single point, 10 runs: from 8 s (5 atoms, 256 k-points) to 22 s (10 atoms, 128 k-points) on 4 vCPUs (Intel Xeon), summing to 2.9 min.", "r²SCAN+rVV10 single point, 55 runs: from 4 s (20 atoms, 64 k-points) to 47 s (40 atoms, 32 k-points) on 16 vCPUs, summing to 14 min.", "r²SCAN DFPT permittivity and Born charges with their ground state (5 atoms, 5×5×5 k-mesh, further k-points of its own for the field's response): 9 s on 4 vCPUs (Intel Xeon 6975P-C).", "phonopy, phonon spectrum and thermal properties from given force constants (5 atoms): 3 s on 4 vCPUs (AMD EPYC).", "phonopy, phonon density of states from given force constants (5 atoms): 5 s on 4 vCPUs (AMD EPYC).", "phonopy, phonon dispersion from given force constants (5 atoms): 4 s on 4 vCPUs (AMD EPYC).", "Together these used 3.8 vCPU-hours."]}}